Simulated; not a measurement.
{"series": "Loss of a proton from Cd(II) with 1 × malonate, at a net charge of q", "what_changes": "the net charge q, by protons", "about": "These values are gathered from the members' own records, and the series may have further members that aren't given here. A pair of members is compared in the methods that have both. The methods disagree on it if two put it in opposite orders, each by more than any stated margin, and it's otherwise too close to tell if one is within that margin. Signs are counted likewise. A percentage is null where the mean size is within the margin. Agreement between methods doesn't show that they're right.", "quantities": [{"quantity": "pKa, with 12 outer waters", "methods_and_checks": ["Single points in def2-TZVPD and SMD water, with any CCSD(T) in a local approximation (DLPNO) and near its basis limit, on B3LYP-D4's structures and vibrations of the lowest forms that a learned potential proposed, at 25 °C. Any CCSD(T) has ωB97M-V's outer waters. All methods share their arrangements, which scatter by about 6 kJ/mol a solute, so small differences between members may be chance. Against 183 pKa values of complexes and oxoacids that were measured, or follow from measured constants, ωB97M-V's values with 12 outer waters were 1.6 powers of ten off on average (26% of their mean size), with a mean error of −0.3. The other methods' average misses were: PBE0-D3(BJ) 2.2, r²SCAN-D4 2.6, CCSD(T) 2.1 (on 81). Between like-charged cases that differ only in the ion or the ligand, the 1548 changes were off by 55% of their measured mean size, and 90% of the 1221 of a power of ten or more had the right sign. Within one oxidation state, the 563 changes were off by 80% of their measured mean size, and 85% of the 362 of a power of ten or more had the right sign. The check of ωB97M-V, whose marks were 2 powers of ten, 50% and 85%, was missed. "], "members": [{"member": "q = +1", "note": "[Cd(C₃H₃O₄)(H₂O)₅]⁺ + H₂O ⇌ [Cd(C₃H₂O₄)(H₂O)₆] + H⁺.", "ωB97M-V": 4.8, "PBE0-D3(BJ)": 6.0, "r²SCAN-D4": 3.6}, {"member": "q = 0", "note": "[Cd(C₃H₂O₄)(H₂O)₆] ⇌ [Cd(C₃H₂O₄)(OH)(H₂O)₄]⁻ + H₂O + H⁺.", "ωB97M-V": 8.0, "PBE0-D3(BJ)": 5.8, "r²SCAN-D4": 6.2}], "agreement": {"margin": 0.5, "all methods": {"on_each_member's_sign": {"agree": 2, "disagree": 0}, "on_each_pair's_order": {"agree": 0, "disagree": 0, "too_close_to_tell": 1}}, "PBE0-D3(BJ) against ωB97M-V": {"on_each_member's_sign": {"agree": 2, "disagree": 0}, "on_each_pair's_order": {"agree": 0, "disagree": 0, "too_close_to_tell": 1}, "mean_difference": -0.5, "mean_absolute_difference_as_percent_of_the_mean_size": 26.6, "mean_absolute_difference_in_changes_between_members_as_percent_of_their_mean_size": 106.3}, "r²SCAN-D4 against ωB97M-V": {"on_each_member's_sign": {"agree": 2, "disagree": 0}, "on_each_pair's_order": {"agree": 1, "disagree": 0}, "mean_difference": -1.5, "mean_absolute_difference_as_percent_of_the_mean_size": 23.4, "mean_absolute_difference_in_changes_between_members_as_percent_of_their_mean_size": 18.8}}}, {"quantity": "pKa, with no outer waters", "methods_and_checks": ["Single points in def2-TZVPD and SMD water, with any CCSD(T) in a local approximation (DLPNO) and near its basis limit, on B3LYP-D4's structures and vibrations of the lowest forms that a learned potential proposed, at 25 °C. Each species' form was chosen by ωB97M-V, allowing for outer waters, and so needn't be its lowest without them, or in another method. Against 184 pKa values of complexes and oxoacids that were measured, or follow from measured constants, ωB97M-V's values with no outer waters were 3.7 powers of ten off on average (61% of their mean size), with a mean error of −1.6. The other methods' average misses were: PBE0-D3(BJ) 3.7, r²SCAN-D4 3.6, LC-ωPBE-D3(BJ) 3.8, CCSD(T) 4.3 (on 98). Between like-charged cases that differ only in the ion or the ligand, the 1583 changes were off by 91% of their measured mean size, and 87% of the 1256 of a power of ten or more had the right sign. Within one oxidation state, the 564 changes were off by 118% of their measured mean size, and 85% of the 363 of a power of ten or more had the right sign. The check of ωB97M-V, whose marks were 2 powers of ten, 50% and 85%, was missed. "], "members": [{"member": "q = +1", "note": "[Cd(C₃H₃O₄)(H₂O)₅]⁺ + H₂O ⇌ [Cd(C₃H₂O₄)(H₂O)₆] + H⁺.", "ωB97M-V": 5.8, "PBE0-D3(BJ)": 9.7, "r²SCAN-D4": 6.9, "LC-ωPBE-D3(BJ)": 10.4}, {"member": "q = 0", "note": "[Cd(C₃H₂O₄)(H₂O)₆] ⇌ [Cd(C₃H₂O₄)(OH)(H₂O)₃]⁻ + 2 H₂O + H⁺.", "ωB97M-V": 9.1, "PBE0-D3(BJ)": 10.4, "r²SCAN-D4": 11.2, "LC-ωPBE-D3(BJ)": 10.0}], "agreement": {"margin": 0.5, "all methods": {"on_each_member's_sign": {"agree": 2, "disagree": 0}, "on_each_pair's_order": {"agree": 0, "disagree": 0, "too_close_to_tell": 1}}, "PBE0-D3(BJ) against ωB97M-V": {"on_each_member's_sign": {"agree": 2, "disagree": 0}, "on_each_pair's_order": {"agree": 1, "disagree": 0}, "mean_difference": 2.6, "mean_absolute_difference_as_percent_of_the_mean_size": 34.9, "mean_absolute_difference_in_changes_between_members_as_percent_of_their_mean_size": 78.8}, "r²SCAN-D4 against ωB97M-V": {"on_each_member's_sign": {"agree": 2, "disagree": 0}, "on_each_pair's_order": {"agree": 1, "disagree": 0}, "mean_difference": 1.6, "mean_absolute_difference_as_percent_of_the_mean_size": 21.5, "mean_absolute_difference_in_changes_between_members_as_percent_of_their_mean_size": 30.3}, "LC-ωPBE-D3(BJ) against ωB97M-V": {"on_each_member's_sign": {"agree": 2, "disagree": 0}, "on_each_pair's_order": {"agree": 0, "disagree": 0, "too_close_to_tell": 1}, "mean_difference": 2.75, "mean_absolute_difference_as_percent_of_the_mean_size": 36.9, "mean_absolute_difference_in_changes_between_members_as_percent_of_their_mean_size": 112.1}}}]}